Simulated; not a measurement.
{"step": "chd* → cyclo[CH2CHCHCHCHCH]* + H*", "abbreviations": {"chd": "1,3-cyclohexadiene, C6H8"}, "face": "Mo₃Si(110)", "about": "Part of a network of reactions for the thermal atomic layer deposition of Mo3Si on itself. The slab was cut from the crystal at rev-vdW-DF2's lattice (a = 4.891 Å), and is 6.7 Å thick, with its lowest 44% of atoms held and Si outermost. In rev-vdW-DF2 it had the lowest surface energy of 15 endings of 5 low-index faces that aren't polar, each in its smallest cell, at chemical potentials midway between those of the film's equilibria with its two neighbouring solids. In rev-vdW-DF2's tests of this slab with Cl, CO and an adatom, a finer k-mesh than the energies' moved an energy of adsorption by up to 0.008 eV (0.5%), a wider cell (where the site was the same) by 0.005 eV (0.3%), and more held layers by 0.05 eV (3.1%), where the percentages are of those energies' mean size.", "method": "Plane-wave PAW DFT in our DFT code. rev-vdW-DF2 made the structures and vibrations, from starts that learned potentials proposed, and r²SCAN+rVV10, optB88-vdW and RPBE are single points on those structures. optB88-vdW is close kin to rev-vdW-DF2, so their agreement shows little, and RPBE has no dispersion, so it binds large fragments too weakly. A star marks what is adsorbed. Each fragment is alone in its cell on a clean face, where a film that grows is crowded and rough. Energies are electronic, with no zero-point energy unless they say so. The slab is Mo48Si24, with its lowest 32 atoms held, in a cell of 1.35 nm² by 22.5 Å, with a dipole correction. Its k-mesh is 2×2 shifted for structures and 3×3 shifted for energies, which are extrapolated from a Gaussian smearing of 0.2 eV. Each energy had a search for lower electronic states. rev-vdW-DF2's also tested for a magnet, and the other methods have spin only where it found one. Wavenumbers are with the slab held still, so by the reduced mass the stretch of a bond to one of its atoms is too low, by up to about half where that atom is much the lighter. Reactants and products are each at their lowest found, and apart, from runs that aren't among those timed here. Free molecules and solids were relaxed in rev-vdW-DF2 too, in cells and meshes of their own, and each method has one cutoff for them and the slab. Atoms count as bonded within 1.22 times the sum of their covalent radii plus 0.1 Å, and hollows of different stacking aren't told apart.", "search": "The learned potential PET-MAD began 18 scans and 40 guesses with the bonds half made, and refined the lowest, which it also tried at 24 other places. Another learned potential climbed from 32 copies of the lowest tops. DFT tried 2 of the lowest paths, and a lower one may exist. Moves between sites and conformers are taken to be faster than the step. One calculator jumped between all these structures, which is the likely cause of any warning on its trajectory's energy.", "known_errors": ["Against 15 barriers of small molecules on Ru, Rh, Ir and NiAl, derived from measurements (three are those of functionals that match molecular beams, one of them RPBE), the mean absolute error was 0.41 eV (46% of the mean size) in rev-vdW-DF2, 0.50 (55%) in r²SCAN+rVV10, 0.35 (39%) in optB88-vdW and 0.16 (18%) in RPBE. On average rev-vdW-DF2 put the 7 from the gas 0.56 eV (77%) too low, the 5 splittings on the surface 0.29 eV (31%) too low and the 3 recombinations 0.28 eV (22%) too high. In rev-vdW-DF2, 29 differences between them of over 0.2 eV (0.87 on average) were 58% off, and 86% had the right sign. So rev-vdW-DF2 missed our pass mark (0.2 eV and 25%, with differences under 50% off and 85% right in sign). RPBE met it. Trends between faces are barely tested. No measured case had a halogen, a precursor or a large ligand, or was on Mo or a silicide.", "A random 162 steps were searched again on PET-MAD alone, about three times as hard and from another seed. In rev-vdW-DF2 its top was over 0.1 eV lower (about 14% of a typical barrier) in 24, and that much higher in 11. Only 10 of the lower ones were converged saddles that lead to the products, and those were at most 0.5 eV lower.", "As a test of the program alone, VASP made r²SCAN+rVV10 single points on the same structures for 1099 steps of smaller fragments without spin. Its barriers differed from our DFT code's by a mean 0.004 eV (0.6% of their mean size), and by at most 0.03."], "outcome": "The top is a saddle that was converged on DFT's forces, with a negative curvature along its mode. DFT relaxations from its two sides gave the structures before and after it. Those could stop at 0.05 eV/Å, so either may be a shelf and no true minimum.", "top_above_the_reactants_eV": {"rev-vdW-DF2": 0.73, "r²SCAN+rVV10": 0.74, "optB88-vdW": 0.88, "RPBE": 0.89, "range": "0.16 eV, 20% of their mean size (0.15 eV without RPBE)"}, "top_above_the_free_molecule_eV": {"rev-vdW-DF2": -0.7, "r²SCAN+rVV10": -0.78, "optB88-vdW": -0.53, "RPBE": 0.79, "range": "1.57 eV, 224% of their mean size (0.25 eV without RPBE)", "signs": "differ, but only by RPBE's"}, "reaction_energy_eV": {"rev-vdW-DF2": 0.13, "r²SCAN+rVV10": 0.11, "optB88-vdW": 0.27, "RPBE": 0.36, "range": "0.25 eV, 115% of their mean size (0.16 eV without RPBE)", "signs": "agree"}, "rates": {"about": "By transition-state theory, at kT/h over the highest in free energy of the top and the two sides, with no tunnelling, diffusion or count of equivalent paths. Where two fragments meet, a constant is per site, and is to be multiplied by both coverages. The adsorbate's atoms vibrate harmonically on a rigid slab, with imaginary modes and those under 50 cm⁻¹ raised to that, which understates the entropy of what is loosely bound.", "°C": [200, 300, 400], "forward": {"rev-vdW-DF2_zero_point_change_to_the_top_eV": -0.16, "rev-vdW-DF2_prefactor_over_the_top_at_300_°C_per_s": "4.7e+12", "log10_rate_constant_per_s": {"rev-vdW-DF2": [6.5, 7.6, 8.4], "r²SCAN+rVV10": [6.4, 7.5, 8.4], "optB88-vdW": [4.9, 6.4, 7.3], "RPBE": [4.8, 6.2, 7.2], "range": [1.7, 1.4, 1.2], "range_without_RPBE": [1.6, 1.2, 1.1]}}, "backward": {"rev-vdW-DF2_zero_point_change_to_the_top_eV": -0.04, "rev-vdW-DF2_prefactor_over_the_top_at_300_°C_per_s": "1.1e+13", "log10_rate_constant_per_s": {"rev-vdW-DF2": [7.0, 8.1, 8.9], "r²SCAN+rVV10": [6.7, 7.8, 8.7], "optB88-vdW": [6.9, 8.1, 8.8], "RPBE": [7.7, 8.7, 9.4], "range": [1.0, 0.9, 0.7], "range_without_RPBE": [0.3, 0.3, 0.2]}}, "from_the_gas": {"about": "Of an ideal gas that is trapped at every collision, and then either leaves or takes this step, on 15 sites a nm².", "collisions_per_site_and_s_at_10_Pa": [9000.0, 8200.0, 7600.0], "log10_chance_per_collision": {"rev-vdW-DF2": [0.0, 0.0, -0.1], "r²SCAN+rVV10": [0.0, 0.0, 0.0], "optB88-vdW": [0.0, -0.3, -0.8], "RPBE": [-13.0, -11.6, -10.6], "range": [13.0, 11.6, 10.6], "range_without_RPBE": [0.0, 0.3, 0.8]}}}, "in_rev-vdW-DF2": {"apart": {"chd*": "C to 1 Si (×2)", "cyclo[CH2CHCHCHCHCH]*": "C to 1 Mo (×3); C to 1 Si; C to 1 Mo and 1 Si", "H*": "H to 3 Mo"}, "along_the_path": {"before": {"eV_against_the_top_on_the_structures_mesh": -0.62, "parting_C7–H9_Å": 1.13, "bonded": "C to 1 Mo (×2); C to 1 Si (×2); H to 1 Mo"}, "top": {"eV_against_the_top_on_the_structures_mesh": 0.0, "parting_C7–H9_Å": 1.51, "bonded": "C to 1 Mo (×3); C to 1 Mo and 1 Si; H to 1 Mo and 1 Si; C to 1 Si"}, "after": {"eV_against_the_top_on_the_structures_mesh": -0.41, "parting_C7–H9_Å": 2.59, "bonded": "C to 1 Mo (×3); C to 1 Mo and 1 Si; H to 2 Mo and 1 Si; C to 1 Si"}}, "at_the_top": {"bonds_to_the_slab_Å": {"C1–Mo(s)": [2.5], "C3–Mo(s)": [2.48], "C5–Si(s)": [2.12], "C5–Mo(s)": [2.61], "C7–Mo(s)": [2.33], "H9–Mo(s)": [1.8], "H9–Si(s)": [1.84], "C13–Si(s)": [1.93]}, "own_bonds_Å": {"C1–C3": 1.39, "C3–C5": 1.48, "C5–C7": 1.5, "C7–C10": 1.53, "C1–C13": 1.49, "C10–C13": 1.53}, "bader_charge_e": -1.33, "bader_charges_e": {"C1": -0.14, "C3": -0.14, "C5": -0.42, "C7": -0.17, "C10": 0.06, "C13": -0.55}, "work_function_eV": {"clean": 4.7, "with_it": 4.0}, "d_band_centre_of_the_bonded_atoms_when_clean_eV": -0.28, "largest_move_of_a_slab_atom_Å": 0.22, "wavenumbers_cm-1": "824i 110 142 162 246 286 317 410 456 495 541 561 615 723 780 811 834 886 897 935 985 1007 1043 1083 1126 1144 1183 1214 1266 1296 1305 1352 1415 1483 1680 2872 2907 2930 2947 2977 3059 3094", "structure_Å": "C1 0.00 0.00 1.89; H2 0.02 -1.08 2.08; C3 1.20 0.69 1.85; H4 2.13 0.19 2.10; C5 1.25 2.17 1.70; H6 2.09 2.63 2.25; C7 -0.03 2.91 1.94; H8 0.19 3.82 2.52; H9 -0.78 3.89 1.06; C10 -1.15 2.10 2.59; H11 -0.91 1.98 3.67; H12 -2.10 2.66 2.53; C13 -1.30 0.73 1.94; H14 -2.09 0.12 2.42; Mo(s) 0.79 -0.04 -0.48; Mo(s) -0.02 3.11 -0.38; Si(s) 2.41 2.23 -0.07; Si(s) -1.69 5.06 -0.03; Si(s) -1.67 0.87 0.05"}}, "notes": ["No barrier was sought between the gas and its adsorbed state."], "run_times": ["a search for a fragment's poses with the learned potential PET-MAD (86 atoms): 698 s on 16 vCPUs (AMD EPYC).", "a search for a step's saddles with the learned potential PET-MAD (86 atoms): 771 s on 16 vCPUs (AMD EPYC).", "rev-vdW-DF2 search for a saddle and its ends in our DFT code, with the learned potential PET-MAD choosing the steps (86 atoms): 792 s on 16 vCPUs (AMD EPYC).", "rev-vdW-DF2 relaxation of a slab in our DFT code (72 atoms): 31 s on 16 vCPUs (AMD EPYC).", "rev-vdW-DF2 single point on a slab in our DFT code, with a search for lower electronic states, 3 runs (72 to 86 atoms): 19 to 700 s each on 16 vCPUs (AMD EPYC, Intel Xeon).", "r²SCAN+rVV10 single point on a slab in our DFT code, with a search for lower electronic states, 2 runs (72 to 86 atoms): 95 to 137 s each on 16 vCPUs (AMD EPYC).", "optB88-vdW single point on a slab in our DFT code, with a search for lower electronic states, 2 runs (72 to 86 atoms): 30 to 87 s each on 16 vCPUs (AMD EPYC).", "RPBE single point on a slab in our DFT code, with a search for lower electronic states, 2 runs (72 to 86 atoms): 39 to 80 s each on 16 vCPUs (AMD EPYC).", "searches for saddles and their ends with a learned potential, and not DFT (86 atoms): 6 s on one shared H100.", "rev-vdW-DF2 force constants of an adsorbate by finite differences in our DFT code, 3 runs (86 atoms): 464 to 966 s each on 16 vCPUs (AMD EPYC, Intel Xeon)."]}